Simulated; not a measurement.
{"material": "amorphous SiO₂/largely crystalline HfO₂ with an oxide layer of 75% Al and 25% Li", "family": "dipole layers between amorphous silica and largely crystalline hafnia", "design": {"dopant": "Al", "codopant": "Li", "share": 25}, "added_cations_1e14_per_cm2": {"Al": 5.44, "Li": 1.81}, "method": "Learned potentials made this structure. NEP89 quenched the two films, and PET-MAD relaxed them, and then, with every mass set to 25 u, melted the middle of the stack at 5000 K, held it at 3200 K for 4.5 ps, cooled it to 1400 K in 9 ps and then to 100 K, and relaxed it. r²SCAN at 500 eV (PAW, Γ point, dipole correction) then relaxed it for up to 12 steps, towards 0.12 eV/Å. Atoms tagged 0 stayed where the potentials put them, and those tagged 2 moved as one body. The undoped stacks' and crystalline oxides' values were calculated beforehand in the DFT code, with the same PAW files. A threshold shift is the vacuum step of a blank, which is the same stack with a layer of HfO₂, less this stack's.", "check_against_measurements": "This method missed its check: for six elements, differences between mean shifts were 0.32 V off, where 0.25 was allowed and predicting no change gives 0.44. That supports a large change's direction, and not its size. The other quantities are unchecked. Measured with Al alone, in other stacks: +40 mV for each 10¹⁴/cm² (Suarez-Segovia et al., IEEE Electron Device Letters), and +0.12 V for 0.56 nm of its oxide (Zheng et al., IEEE Transactions on Electron Devices, 2022). No measured shift was compared for Li.", "limits": "There is no silicon channel, gate metal or fixed charge, and the layer was put at the interface by hand. The potentials have no explicit long-range electrostatics. PET-MAD's energies favour large dipoles more than r²SCAN's do, so it probably exaggerates differences between layers. The slab's free faces can set its gap. The melt's height is fixed by an assumed volume for each oxide, which the added thickness mostly repeats.", "note": "This is one small glass. Its step scatters from glass to glass by 0.6 to 1.2 V, depending on the layer, so only the mean of many is a prediction. A state's shares are as the DFT code divides it among the atoms, and another division would give other shares.", "zero_of_the_shifts": "The blank only adds HfO₂ to HfO₂, which should shift nothing, yet its vacuum step lies 0.26 ± 0.05 V from that of the stack with no layer, for an unknown cause. So the zero of these shifts is unsure by about that much, and those from the blank were mostly more negative than the measured ones.", "threshold_shift_of_all_cells_V": {"mean": -0.305, "standard_error": 0.081, "cells": 128, "mean_from_the_stack_with_no_layer": -0.041}, "r2SCAN": {"vacuum_step_hafnia_less_silica_eV": -1.552, "slab_gap_eV": 3.656, "highest_filled_state_shares": {"O": 0.93, "Si": 0.06, "Hf": 0.0, "Al": 0.0, "Li": 0.01}, "lowest_empty_state_shares": {"O": 0.4, "Si": 0.0, "Hf": 0.6, "Al": 0.0, "Li": 0.0}, "threshold_shift_V": 0.124, "largest_force_left_eV_per_angstrom": 0.104, "dopants": {"Al": {"effective_coordination_number": 4.06, "oxygen_bond_angstrom": 1.783, "share_of_its_oxygens_on_Si": 0.43, "share_of_its_oxygens_on_Hf": 0.7}, "Li": {"effective_coordination_number": 3.35, "oxygen_bond_angstrom": 1.954, "share_of_its_oxygens_on_Si": 0.57, "share_of_its_oxygens_on_Hf": 0.57}}, "Si_O_Si_bridges": 41, "oxygens_on_one_Si": 14, "O_O_bonds": 0}, "structure_from_the_learned_potentials": {"cell_angstrom": [10.5, 10.5, 28.0], "elements": "O Si Si Si O O O Si O O O Si Si O Si O Si Si Si O Si O O Si O O O Si Si O O O O O Si O O Si O O Si O O O O Si O O Si O O O O Si O Si O O O Si Si O O Si O O O O O O O O O O O O O O O Hf O O O Hf O O O Hf O O Hf O Hf O O O O Hf O O O Hf O O Hf O O Hf Hf Hf O O O Hf O Hf O O O O O Hf Hf Hf Hf O O O Hf Hf O O Hf O O O Hf Hf Hf O Hf O O O Al O O Li O Li Al Al O O O Al O O O Al O Al", "tags": "001111000001101110010001101001100011101001111100110101001111100011011110122121111112121212212111211222211221211221212212121221111222122211212221111111111111111111", "positions_angstrom": [[3.377, 3.662, 5.767], [4.443, 4.417, 6.751], [7.041, 6.465, 8.935], [6.115, 0.256, 11.66], [8.472, 9.625, 13.532], [1.626, 6.668, 11.791], [4.053, 10.207, 8.216], [3.452, 9.07, 7.213], [10.32, 10.194, 5.581], [0.429, 7.787, 6.864], [9.6, 4.135, 7.079], [4.012, 8.845, 11.66], [5.218, 10.016, 9.28], [0.727, 4.237, 5.124], [7.871, 2.063, 15.458], [5.354, 0.777, 10.297], [1.124, 8.101, 11.184], [1.226, 7.245, 8.213], [0.24, 4.218, 8.197], [3.284, 4.864, 12.701], [5.361, 7.169, 6.696], [0.87, 9.965, 8.036], [9.397, 2.346, 5.09], [5.565, 7.149, 15.989], [0.704, 1.244, 9.914], [4.699, 8.564, 6.309], [9.236, 2.282, 14.658], [9.644, 3.925, 5.492], [10.428, 0.563, 8.711], [2.398, 9.13, 11.45], [9.166, 10.175, 9.295], [4.219, 6.012, 6.628], [7.773, 5.666, 7.723], [6.551, 6.678, 5.704], [3.541, 3.4, 12.053], [6.94, 4.464, 12.842], [0.028, 3.689, 9.751], [0.819, 9.331, 6.536], [6.787, 1.462, 12.46], [2.749, 7.837, 8.051], [1.814, 3.294, 5.97], [7.972, 7.624, 9.646], [4.332, 2.658, 13.311], [4.921, 9.942, 12.481], [8.695, 6.838, 13.399], [3.166, 6.166, 11.772], [6.019, 4.172, 6.359], [0.948, 5.666, 8.309], [7.86, 9.294, 9.665], [6.684, 9.769, 8.628], [9.992, 1.498, 7.458], [7.316, 9.767, 11.129], [1.41, 1.772, 5.56], [4.682, 4.635, 9.71], [2.364, 9.515, 6.085], [7.235, 5.285, 6.214], [4.106, 7.367, 12.323], [4.673, 3.486, 10.876], [0.745, 7.862, 9.635], [0.652, 2.576, 10.836], [9.368, 8.393, 13.289], [4.112, 3.984, 8.276], [5.928, 7.349, 8.224], [10.37, 1.303, 5.876], [6.184, 5.305, 9.722], [2.177, 2.874, 11.372], [1.483, 3.366, 7.568], [10.329, 2.223, 12.178], [4.735, 8.764, 10.211], [4.239, 6.847, 16.944], [3.599, 5.74, 10.247], [8.346, 4.826, 5.097], [1.8, 2.116, 14.626], [3.375, 5.386, 21.092], [10.374, 0.135, 21.089], [8.638, 9.334, 18.956], [6.873, 7.913, 20.902], [0.02, 1.433, 17.425], [6.781, 4.655, 17.519], [3.308, 7.953, 18.541], [5.147, 7.18, 19.279], [1.682, 1.474, 19.326], [4.966, 4.045, 19.112], [10.374, 3.912, 22.478], [1.427, 9.183, 19.21], [8.623, 2.618, 22.849], [8.739, 4.098, 19.025], [1.624, 1.248, 21.372], [3.166, 1.453, 17.244], [5.123, 7.87, 22.858], [3.375, 3.91, 22.475], [8.62, 1.511, 19.281], [5.126, 1.248, 21.372], [10.015, 7.064, 17.032], [1.69, 6.638, 18.815], [2.238, 8.8, 16.745], [3.373, 2.659, 20.889], [8.767, 0.37, 17.598], [5.261, 1.571, 18.993], [1.628, 5.058, 22.909], [3.374, 0.132, 21.086], [8.624, 6.504, 21.389], [1.623, 2.618, 22.843], [5.547, 8.596, 15.3], [1.766, 5.236, 17.249], [8.624, 10.315, 22.906], [10.375, 5.388, 21.096], [6.894, 8.198, 18.802], [10.373, 9.168, 22.485], [10.244, 5.913, 14.62], [3.236, 3.903, 16.677], [5.124, 2.617, 22.844], [10.367, 2.663, 20.891], [8.551, 5.487, 17.464], [5.125, 5.057, 22.908], [10.261, 8.119, 18.778], [10.365, 7.915, 20.903], [8.621, 7.872, 22.864], [10.458, 4.402, 17.141], [6.873, 2.661, 20.89], [6.909, 7.192, 17.069], [8.624, 1.251, 21.375], [6.864, 3.14, 18.788], [5.126, 6.5, 21.386], [6.876, 3.91, 22.477], [5.896, 6.067, 14.877], [6.533, 2.697, 14.882], [1.719, 3.982, 18.939], [1.655, 0.05, 17.785], [3.374, 9.166, 22.481], [6.876, 5.386, 21.094], [1.625, 10.313, 22.903], [10.417, 2.934, 18.782], [5.123, 10.313, 22.904], [1.621, 7.872, 22.856], [8.626, 5.059, 22.91], [3.546, 2.342, 15.379], [3.412, 2.89, 18.802], [6.874, 9.166, 22.484], [7.822, 0.386, 15.656], [1.624, 6.501, 21.386], [6.875, 0.133, 21.089], [3.372, 7.911, 20.901], [8.524, 6.799, 19.189], [0.76, 8.126, 16.056], [0.054, 8.086, 14.439], [7.86, 2.292, 17.089], [5.254, 5.549, 18.083], [10.259, 8.535, 11.909], [8.733, 0.812, 12.767], [4.859, 0.443, 17.685], [6.213, 2.964, 13.183], [8.519, 5.244, 15.382], [1.466, 6.397, 15.655], [4.996, 0.771, 15.893], [6.275, 10.059, 15.713], [0.427, 4.419, 13.733], [6.453, 9.925, 17.618], [3.824, 9.812, 18.462], [7.34, 5.644, 14.014], [10.37, 9.518, 17.075], [0.25, 2.703, 13.859]]}, "structure_after_r2SCAN": {"cell_angstrom": [10.5, 10.5, 28.0], "elements": "O Si Si Si O O O Si O O O Si Si O Si O Si Si Si O Si O O Si O O O Si Si O O O O O Si O O Si O O Si O O O O Si O O Si O O O O Si O Si O O O Si Si O O Si O O O O O O O O O O O O O O O Hf O O O Hf O O O Hf O O Hf O Hf O O O O Hf O O O Hf O O Hf O O Hf Hf Hf O O O Hf O Hf O O O O O Hf Hf Hf Hf O O O Hf Hf O O Hf O O O Hf Hf Hf O Hf O O O Al O O Li O Li Al Al O O O Al O O O Al O Al", "tags": "001111000001101110010001101001100011101001111100110101001111100011011110122121111112121212212111211222211221211221212212121221111222122211212221111111111111111111", "positions_angstrom": [[3.377, 3.662, 5.767], [4.443, 4.417, 6.751], [7.04, 6.466, 8.936], [6.101, 0.29, 11.636], [8.416, 9.708, 13.481], [1.592, 6.727, 11.792], [4.053, 10.207, 8.216], [3.452, 9.07, 7.213], [10.32, 10.194, 5.581], [0.429, 7.787, 6.864], [9.6, 4.135, 7.079], [3.992, 8.882, 11.638], [5.228, 10.024, 9.264], [0.727, 4.237, 5.124], [7.801, 2.188, 15.386], [5.363, 0.801, 10.26], [1.099, 8.154, 11.158], [1.226, 7.245, 8.213], [0.24, 4.218, 8.197], [3.231, 4.899, 12.675], [5.361, 7.169, 6.696], [0.87, 9.965, 8.036], [9.397, 2.346, 5.09], [5.52, 7.28, 15.87], [0.717, 1.249, 9.902], [4.699, 8.564, 6.309], [9.177, 2.372, 14.599], [9.644, 3.925, 5.492], [10.428, 0.563, 8.711], [2.382, 9.173, 11.411], [9.166, 10.184, 9.304], [4.219, 6.012, 6.628], [7.773, 5.666, 7.723], [6.551, 6.678, 5.704], [3.494, 3.438, 12.022], [6.875, 4.55, 12.74], [-0.002, 3.687, 9.739], [0.819, 9.331, 6.536], [6.749, 1.515, 12.43], [2.749, 7.837, 8.051], [1.814, 3.294, 5.97], [7.967, 7.629, 9.653], [4.293, 2.708, 13.271], [4.889, 9.994, 12.449], [8.634, 6.924, 13.271], [3.129, 6.209, 11.754], [6.019, 4.172, 6.359], [0.948, 5.666, 8.309], [7.859, 9.3, 9.66], [6.691, 9.767, 8.613], [9.992, 1.498, 7.458], [7.292, 9.786, 11.114], [1.41, 1.772, 5.56], [4.663, 4.663, 9.699], [2.364, 9.515, 6.085], [7.235, 5.285, 6.214], [4.074, 7.406, 12.305], [4.643, 3.518, 10.868], [0.725, 7.87, 9.62], [0.624, 2.581, 10.812], [9.308, 8.478, 13.207], [4.112, 3.984, 8.276], [5.928, 7.349, 8.224], [10.37, 1.303, 5.876], [6.166, 5.316, 9.716], [2.139, 2.896, 11.355], [1.483, 3.366, 7.568], [10.281, 2.222, 12.14], [4.74, 8.78, 10.204], [4.196, 6.998, 16.828], [3.574, 5.77, 10.235], [8.346, 4.826, 5.097], [1.739, 2.193, 14.556], [3.29, 5.534, 20.996], [10.289, 0.283, 20.993], [8.558, 9.462, 18.857], [6.789, 8.061, 20.805], [-0.063, 1.546, 17.336], [6.69, 4.788, 17.415], [3.24, 8.076, 18.432], [5.078, 7.296, 19.174], [1.592, 1.609, 19.227], [4.866, 4.176, 19.004], [10.29, 4.06, 22.381], [1.337, 9.329, 19.135], [8.538, 2.766, 22.753], [8.646, 4.24, 18.931], [1.539, 1.396, 21.275], [3.088, 1.571, 17.168], [5.039, 8.018, 22.761], [3.29, 4.058, 22.378], [8.556, 1.648, 19.185], [5.041, 1.395, 21.275], [9.981, 7.152, 16.971], [1.617, 6.776, 18.734], [2.146, 8.89, 16.666], [3.288, 2.807, 20.792], [8.693, 0.484, 17.508], [5.175, 1.702, 18.914], [1.543, 5.206, 22.812], [3.289, 0.28, 20.99], [8.539, 6.652, 21.292], [1.539, 2.766, 22.746], [5.511, 8.725, 15.18], [1.645, 5.359, 17.173], [8.54, 10.462, 22.809], [10.29, 5.536, 21.0], [6.823, 8.312, 18.704], [10.288, 9.315, 22.388], [10.191, 5.985, 14.486], [3.115, 4.034, 16.582], [5.04, 2.765, 22.747], [10.282, 2.811, 20.794], [8.462, 5.61, 17.362], [5.04, 5.205, 22.811], [10.19, 8.25, 18.689], [10.28, 8.062, 20.806], [8.537, 8.019, 22.767], [10.362, 4.492, 17.03], [6.788, 2.809, 20.793], [6.865, 7.329, 16.953], [8.539, 1.399, 21.278], [6.775, 3.284, 18.696], [5.042, 6.647, 21.289], [6.791, 4.058, 22.38], [5.85, 6.191, 14.764], [6.482, 2.841, 14.802], [1.618, 4.116, 18.856], [1.57, 0.168, 17.696], [3.29, 9.314, 22.384], [6.792, 5.534, 20.997], [1.541, 10.461, 22.806], [10.317, 3.056, 18.683], [5.038, 10.461, 22.807], [1.537, 8.019, 22.759], [8.541, 5.207, 22.813], [3.468, 2.463, 15.312], [3.31, 3.026, 18.713], [6.79, 9.313, 22.387], [7.737, 0.513, 15.578], [1.54, 6.648, 21.289], [6.79, 0.281, 20.993], [3.287, 8.059, 20.804], [8.44, 6.935, 19.091], [0.687, 8.208, 15.959], [-0.021, 8.164, 14.353], [7.787, 2.422, 17.013], [5.153, 5.67, 17.962], [10.23, 8.626, 11.849], [8.687, 0.899, 12.748], [4.766, 0.575, 17.61], [6.16, 3.045, 13.096], [8.456, 5.364, 15.272], [1.387, 6.476, 15.537], [4.926, 0.909, 15.82], [6.189, 10.192, 15.644], [0.362, 4.471, 13.628], [6.351, 10.04, 17.539], [3.734, 9.935, 18.372], [7.28, 5.741, 13.898], [10.293, 9.624, 16.973], [0.192, 2.758, 13.797]]}, "run_times": ["melt and quench of 2 cells with the learned potential PET-MAD, 64 runs (162 atoms): 2,732 to 5,122 s each on 4 vCPUs (AMD EPYC, Intel Xeon).", "r²SCAN relaxation, 128 runs (162 atoms): 128 to 1,038 s each on 16 vCPUs (AMD EPYC, Intel Xeon).", "HSE06 single point, 4 runs (162 atoms): 562 to 957 s each on 16 vCPUs (AMD EPYC, Intel Xeon)."]}